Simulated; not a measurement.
{"formula": "LaPd3P", "space_group": "Aea2", "property": "band gap", "method": {"name": "HSE06, without phonons or spin–orbit coupling", "program": "dft", "known_error": "In our tests HSE06 closed several narrow gaps, of up to 0.3 eV, and an optical one of 0.75 eV. A zero can also be false where the real crystal has a lower symmetry."}, "values": {"band_gap_eV": 0.0}, "structure": {"cell": {"a": 9.033, "b": 9.138, "c": 9.085}, "sites": [["La", "4a", 0, 0, 0], ["La", "4a", 0, 0, 0.4587], ["Pd", "8b", 0.0518, 0.2261, 0.7161], ["Pd", "8b", 0.2182, 0.448, 0.2269], ["Pd", "8b", 0.2233, 0.2476, 0.9934], ["P", "8b", 0.1914, 0.1884, 0.2545]], "relaxed_in": "r²SCAN", "starting_structure": "a guess, made by putting other elements into another crystal's structure, and relaxing or resizing it with learned potentials"}, "ground_state": {"method": "r²SCAN", "program": "dft", "energy_above_hull_meV_per_atom": 0, "band_gap_eV": 0.0, "magnetic_order": "none"}, "notes_on_the_results": {"notes": ["The valence and conduction bands overlap, by at least 0.57 eV."]}, "run_times": {"this_property": ["HSE06 single point with band energies (20 atoms, 45 k-points, bands at 12 k-points): 2.0 min on 16 vCPUs (AMD EPYC)."]}}